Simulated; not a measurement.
{"formula": "Sr2AgSn", "space_group": "Fm-3m", "property": "orbital make-up of the electronic states", "method": {"name": "r²SCAN, with Löwdin's projections of the states", "program": "our DFT code", "known_error": "In our tests on 61 crystals, our DFT code and VASP agreed within 0.05 eV on a centre and 1 point on a share nine times in ten, but another choice of orbitals often changes a share by 10 to 60% of itself, and typically moves a centre by 0.1 eV, or by 0.3 for an early metal's d and 0.7 for a metal's p."}, "notes": ["Our DFT code projects the states on free atoms' orbitals, made orthogonal by Löwdin's method, and our own script averages over energy, so counts and shares are approximate.", "A shell's centre is the mean energy of the middle 80% of its filled states, over all its element's atoms, and its marks are the means around their 10% and 90% points. Its count includes its share of the bonds, so a formally empty shell has one too.", "Energies are from the Fermi level, and states are counted down to −12 eV, or −17 for Sn 5s and Sn 5p. A shell may have gaps between its marks, so its centre is a mean and needn't be a level. Weight in a distant band can pull a mark far out, and the centre too.", "Densities of states are of both spins, and are converged to about 5%, except beside narrow peaks and in dips. Those at the Fermi level are averaged over about 0.1 eV, so beside a steep edge they take in its tail.", "The rest of the states lies in shells that aren't named, such as most elements' outer s, or in no orbital, as between the atoms. Most metals' empty p shells aren't projected on, so their neighbours' counts and shares take in part of that weight.", "The empty d shell of Sr is projected on for the shares, and not for the counts.", "The d shell of Sr is wide enough to take in part of the neighbours' states, so its weight at the Fermi level can be too high.", "These states are calculated without spin–orbit coupling, which would split Sn 5p."], "structure": {"cell": {"a": 7.944}, "sites": [["Sr", "8c", 0.25, 0.25, 0.25], ["Ag", "4a", 0, 0, 0], ["Sn", "4b", 0.5, 0.5, 0.5]], "relaxed_in": "r²SCAN", "starting_structure": "a calculated one from the Alexandria database"}, "values": {"filled_shells": {"Ag 4d": {"electrons_per_atom": 9.9, "centre_eV": -4.44, "lower_mark_eV": -4.5, "upper_mark_eV": -4.3}, "Sn 5s": {"electrons_per_atom": 1.7, "centre_eV": -6.73, "lower_mark_eV": -7.0, "upper_mark_eV": -4.9}, "Sn 5p": {"electrons_per_atom": 4.1, "centre_eV": -1.07, "lower_mark_eV": -2.8, "upper_mark_eV": -0.3}}, "states_at_the_fermi_level_per_eV_per_atom": 0.61, "mean_states_per_eV_per_atom_in_ranges_from_the_fermi_level": {"−1.5 to 0 eV": 0.74, "−0.3 to 0 eV": 0.49, "0 to 0.3 eV": 0.35, "0 to 1.5 eV": 0.26}, "shares_at_the_fermi_level_percent": {"Sn 5p": 43, "Sr 4d": 41, "Ag 4d": 2, "Sn 5s": 1, "the rest": 13}, "states_at_the_fermi_level_per_eV_per_atom_of_its_element": {"Sr 4d": 0.5, "Ag 4d": 0.047, "Sn 5s": 0.015, "Sn 5p": 1.04}}, "ground_state": {"method": "r²SCAN", "program": "our DFT code", "energy_above_hull_meV_per_atom": 65, "magnetic_order": "none"}, "notes_on_the_results": {"notes": ["Within 1.5 eV of the Fermi level the density of states, per eV and atom and averaged over about 0.1 eV, is highest (1.08) at −1.00 eV. It stays above half of that from −1.28 to −0.33 eV. Within 1.5 eV of the Fermi level it is lowest (0.053) at +1.10 eV."]}, "run_times": {"this_property": ["Our DFT code, r²SCAN single point with density of states, 2 runs (4 atoms, 8×8×8 k-mesh, 14×14×14 k-mesh for the density of states): 9 to 13 s each on 4 vCPUs (AMD EPYC).", "Of these, the runs added for the analysis of the shells (methods run: r²SCAN) used 36 vCPU-seconds.", "Of these, the runs added for the analysis of the Fermi level (methods run: r²SCAN) used 52 vCPU-seconds.", "A calculation may also rest on runs that weren't added for it."]}}